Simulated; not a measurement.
{"step": "Ni(tmeda)Cl2* → Ni(CH3N(CH2)CH2CH2N(CH3)CH3)Cl2* + H*", "covered_by": "I*, 6 in the cell, or 3.9 a nm²", "abbreviations": {"tmeda": "tetramethylethylenediamine, C6H16N2"}, "face": "NiSi(111)", "about": "Part of a network of reactions for the thermal atomic layer deposition of NiSi on itself. The slab was cut from the crystal at rev-vdW-DF2's lattice (a = 5.156, b = 3.364, c = 5.600 Å), and is 8.2 Å thick, with its lowest 57% of atoms held and Ni and Si outermost. In rev-vdW-DF2 it had the lowest surface energy, by only 1 to 3%, of 39 endings of 9 low-index faces that aren't polar, each in its smallest cell, at chemical potentials midway between those of the film's equilibria with its two neighbouring solids. In rev-vdW-DF2's tests of this slab with Cl, CO and an adatom, a finer k-mesh than the energies' moved an energy of adsorption by up to 0.01 eV (0.8%), a wider cell (where the site was the same) by 0.009 eV (0.7%), and more held layers by 0.03 eV (2.3%), where the percentages are of those energies' mean size.", "method": "Plane-wave PAW DFT in our DFT code. rev-vdW-DF2 made the structures and vibrations, from starts that learned potentials proposed, and r²SCAN+rVV10, optB88-vdW and RPBE are single points on those structures. optB88-vdW is close kin to rev-vdW-DF2, so their agreement shows little. RPBE has no dispersion, so it binds large fragments too weakly, to the slab and to each other. A star marks what is adsorbed. Energies are electronic, with no zero-point energy unless they say so. PET-MAD ran with D3 dispersion. The slab is Ni56Si64, with its lowest 68 atoms held, in a cell of 1.54 nm² by 27.5 Å, with a dipole correction. Its k-mesh is 2×2 shifted for structures and 3×3 shifted for energies, which are extrapolated from a Gaussian smearing of 0.2 eV. Each energy had a search for lower electronic states. rev-vdW-DF2's also tested for a magnet, and the other methods have spin only where it found one. In a bond or a structure the slab's atoms are marked (s) and the layer's (l), and z is from the slab's highest atom under the layer alone. Atoms count as bonded within 1.22 times the sum of their covalent radii plus 0.1 Å, and hollows of different stacking aren't told apart. Wavenumbers are with the slab held still, so by the reduced mass the stretch of a bond to one of its atoms is too low, by up to about half where that atom is much the lighter. The layer is held still too, so the stretch of a heavy atom's bond to one of its light atoms can be several times too low. The layer's copies are spectators, and whatever the equation names is added to them. Every structure has that same count, which stay whole on the slab but are arranged anew, and its energy is taken against the layer alone, as its own search arranged it, which needn't be the lowest way. What is added can squeeze the spectators into the rest of a small cell, which can cost more than on a wide face at this coverage. Only a metal atom that is added, bare or in a complex, may bond to spectators, and not if one of its ligands is their like. Any other bond to one counts as another species, and so as another step. Whether such a layer would form, or last at a process's temperature, isn't tested here. Each reactant and product is at its lowest found, in a cell of its own with the whole layer. But Ni(tmeda)Cl2* was sought by landing the free molecule, so a lower form may lie behind a barrier. A path may pass through such a form, and the values still count from the given one.", "the_layer_alone_in_rev-vdW-DF2": {"copies_by_their_bonds": {"I to 1 Si": 4, "I to 1 Ni and 1 Si": 2}}, "search": "The learned potential PET-MAD began 18 scans and 40 guesses with the bonds half made, tried tops in 112 further arrangements of the spectators, and refined the lowest. DFT tried 3 of its lowest paths, and a lower one may exist. Moves between sites, of the spectators too, are taken to be faster than the step.", "known_errors": ["Against 15 barriers of small molecules on Ru, Rh, Ir and NiAl, derived from measurements (three are those of functionals that match molecular beams, one of them RPBE), the mean absolute error was 0.41 eV (46% of the mean size) in rev-vdW-DF2, 0.50 (55%) in r²SCAN+rVV10, 0.35 (39%) in optB88-vdW and 0.16 (18%) in RPBE. On average rev-vdW-DF2 put the 7 from the gas 0.56 eV (77%) too low, the 5 splittings on the surface 0.29 eV (31%) too low and the 3 recombinations 0.28 eV (22%) too high. In rev-vdW-DF2, 29 differences between them of over 0.2 eV (0.87 on average) were 58% off, and 86% had the right sign. So rev-vdW-DF2 missed our pass mark (0.2 eV and 25%, with differences under 50% off and 85% right in sign). RPBE met it. Trends between faces are barely tested. No measured case had a halogen, a precursor or a large ligand, or was on Mo or a silicide.", "In all 26 whole reactions that were checked against tabulated enthalpies (of metal halides, carbonyls and RuO₄), all four methods put the way from the gaseous precursor to the film too far uphill, by a mean 1.6 to 1.9 eV a molecule (47% to 57% of the mean size). Their spread doesn't show this error, and how it's shared among the steps is unknown.", "That check is of clean faces. Among spectators only two values were checked, water's binding among O on Ru and CO's barrier to burning among O on Rh (with 0.44 of a layer, against the measured 0.5), and the mean absolute error was 0.18 eV (20% of the mean size) in rev-vdW-DF2, 0.33 (37%) in r²SCAN+rVV10, 0.18 (21%) in optB88-vdW and 0.27 (30%) in RPBE. These are too few for a pass.", "A lower arrangement may exist. A fragment that is no step's reactant has seldom had such a start.", "Of 161 random states and tops on covered faces, a search twice as long from another seed found one lower by over 0.1 eV for 29 (18%), by 1.12 eV at most, and only a higher one for 25. It found one for 1 of the 2 that had none.", "In 14 random cases with no spin in the narrower cells, VASP's r²SCAN+rVV10 gave the saddles' heights over their two ends within 0.008 eV of this program's on average (1.0% of their mean size), and 0.04 eV at worst."], "outcome": "The top is a saddle that was converged on DFT's forces, with a negative curvature along its mode. DFT relaxations from its two sides gave the structures before and after it. Those could stop at 0.05 eV/Å, so either may be a shelf and no true minimum.", "top_above_the_reactants_eV": {"covered": {"rev-vdW-DF2": 1.85, "r²SCAN+rVV10": 2.06, "optB88-vdW": 1.97, "RPBE": 2.03, "range": "0.21 eV, 11% of their mean size (0.21 eV without RPBE)"}, "clean": {"r²SCAN+rVV10": 1.73, "optB88-vdW": 1.75, "RPBE": 1.93}}, "top_above_the_free_molecule_eV": {"covered": {"rev-vdW-DF2": 0.28, "r²SCAN+rVV10": 0.7, "optB88-vdW": 0.16, "RPBE": 2.49, "range": "2.33 eV, 257% of their mean size (0.54 eV without RPBE)", "signs": "agree"}, "clean": {"r²SCAN+rVV10": -0.45, "optB88-vdW": -0.61, "RPBE": 1.44}}, "rise_of_the_top_from_the_clean_face_eV": {"r²SCAN+rVV10": 1.14, "optB88-vdW": 0.76, "RPBE": 1.05, "signs": "agree"}, "rates": {"about": "By transition-state theory, at kT/h over the highest in free energy of the top and the two sides, with no tunnelling, diffusion or count of equivalent paths. Where two fragments meet, a constant is per site, and is to be multiplied by both coverages. The adsorbate's atoms vibrate harmonically on a rigid slab, with imaginary modes and those under 50 cm⁻¹ raised to that, which understates the entropy of what is loosely bound. They leave out the layer's own vibrations and the entropy of its arrangements. The products apart have no energy here, so no rise to them is counted.", "°C": [200, 300, 400], "forward": {"rev-vdW-DF2_zero_point_change_to_the_top_eV": -0.16, "rev-vdW-DF2_prefactor_over_the_top_at_300_°C_per_s": "1.1e+13", "log10_rate_constant_per_s": {"rev-vdW-DF2": [-5.0, -1.8, 0.5], "r²SCAN+rVV10": [-7.3, -3.7, -1.1], "optB88-vdW": [-6.2, -2.8, -0.4], "RPBE": [-6.9, -3.4, -0.9], "range": [2.3, 1.9, 1.6], "range_without_RPBE": [2.3, 1.9, 1.6]}}, "from_the_gas": {"about": "Of an ideal gas that is trapped at every collision, and then either leaves or takes this step, on 15 sites a nm². It assumes a free way to where the path begins, which may be a ready hole in the layer, so the real chance may be orders of magnitude lower.", "collisions_per_site_and_s_at_10_Pa": [5200.0, 4700.0, 4300.0], "log10_chance_per_collision_if_the_way_in_is_free": {"rev-vdW-DF2": [-6.1, -5.7, -5.3], "r²SCAN+rVV10": [-10.6, -9.4, -8.5], "optB88-vdW": [-4.8, -4.6, -4.4], "RPBE": [-29.6, -25.1, -21.9], "range": [24.8, 20.5, 17.5], "range_without_RPBE": [5.8, 4.8, 4.1]}}}, "in_rev-vdW-DF2": {"apart": {"Ni(tmeda)Cl2*": "Cl to 1 Si (×2)"}, "along_the_path": {"before": {"eV_against_the_top_on_the_structures_mesh": -1.11, "parting_C2–H5_Å": 1.1, "bonded": "Cl to 1 Si (×2)"}, "top": {"eV_against_the_top_on_the_structures_mesh": 0.0, "parting_C2–H5_Å": 1.68, "bonded": "Cl to 1 Si (×2)"}, "after": {"eV_against_the_top_on_the_structures_mesh": -0.44, "parting_C2–H5_Å": 2.66, "bonded": "H to 1 Ni; Cl to 1 Si (×2)"}}, "at_the_top": {"bonds_to_the_slab_Å": {"Cl26–Si(s)": [2.22], "Cl27–Si(s)": [2.18]}, "own_bonds_Å": {"Ni1–C2": 1.93, "Ni1–H5": 1.49, "Ni1–N6": 2.08, "C2–N6": 1.44, "N6–C7": 1.46, "N6–C11": 1.46, "C11–C14": 1.52, "Ni1–N17": 2.17, "C14–N17": 1.48, "N17–C18": 1.48, "N17–C22": 1.48, "Ni1–Cl26": 2.32, "Ni1–Cl27": 2.4}, "bader_charge_e": -0.64, "bader_charges_e": {"Ni1": 0.64, "C2": 0.21, "N6": -1.01, "C7": 0.32, "C11": 0.34, "C14": 0.32, "N17": -0.94, "C18": 0.3, "C22": 0.31, "Cl26": -0.71, "Cl27": -0.7}, "work_function_eV": {"the_layer_alone": 4.93, "with_it": 3.54}, "moment_of_the_cell_μB": 0.93, "wavenumbers_cm-1": "601i 42 48 57 61 70 85 91 93 125 154 178 185 202 205 221 234 251 260 269 303 311 339 365 380 431 434 460 534 551 593 766 776 842 920 939 997 1006 1025 1036 1053 1086 1100 1128 1139 1159 1209 1226 1245 1266 1281 1342 1367 1393 1401 1416 1422 1429 1430 1434 1437 1448 1454 1458 1464 1869 2875 2884 2886 2891 2894 2965 2973 2979 2991 2999 3006 3016 3042 3045 3045", "to_the_nearest_spectators_Å": ["H4–I(l) 3.11", "H19–I(l) 3.41", "Cl27–I(l) 3.51"], "structure_Å": "Ni1 0.00 0.00 3.09; C2 1.37 -1.18 3.76; H3 0.94 -1.83 4.53; H4 2.16 -1.70 3.21; H5 0.69 -1.00 2.23; N6 1.76 0.13 4.20; C7 3.00 0.66 3.64; H8 3.06 0.40 2.58; H9 3.01 1.76 3.73; H10 3.89 0.24 4.16; C11 1.47 0.52 5.58; H12 2.11 -0.04 6.29; H13 1.73 1.59 5.67; C14 0.01 0.29 5.93; H15 -0.21 0.75 6.91; H16 -0.20 -0.79 6.02; N17 -0.90 0.82 4.88; C18 -0.89 2.30 4.88; H19 -1.58 2.66 4.11; H20 -1.22 2.69 5.87; H21 0.11 2.68 4.65; C22 -2.27 0.35 5.15; H23 -2.95 0.75 4.39; H24 -2.61 0.70 6.15; H25 -2.30 -0.74 5.12; Cl26 0.03 1.94 1.83; Cl27 -2.10 -0.61 2.11; Si(s) 0.42 1.23 -0.24; Si(s) -2.06 -0.97 -0.04; I(l) 4.79 -3.18 2.46; I(l) -3.96 4.27 2.26; I(l) -5.60 -0.30 1.99"}}, "notes": ["Each method takes the free molecule at its own lowest spin, with 0 unpaired electrons in rev-vdW-DF2, but 2 in r²SCAN+rVV10 and 2 in RPBE. On the surface they all began from rev-vdW-DF2's spin, so one that favours another may bind it too weakly, by up to several tenths of an eV.", "Ni(tmeda)Cl2* is bound differently on the clean face (Ni to 1 Si; Cl to 1 Si (×2)), so the two faces' values are of unlike states.", "In RPBE the reactant lies above the free molecule at this structure, so barriers and rates from that state mean little there."], "doubts": ["The barrier to getting through the layer from the gas has no estimate here, and may be what limits this step.", "Some of these results are doubtful; see the notes after them."], "notes_on_the_results": {"doubts": ["On PET-MAD 17 of 112 starts of Ni(tmeda)Cl2* on the clean face broke up, so it may split as it lands. Its state is only the lowest that stayed whole."]}, "run_times": ["a search for a fragment's layers with the learned potential PET-MAD (136 atoms): 3,030 s on 16 vCPUs (AMD EPYC).", "anneals by molecular dynamics, and relaxations with a learned potential, and not DFT (126 atoms): 107 s on one shared H100.", "relaxations with a learned potential, and not DFT (126 atoms): 1 s on one shared H100.", "rev-vdW-DF2 relaxation of a slab in our DFT code, 4 runs (126 atoms): 106 to 313 s each on 16 vCPUs (AMD EPYC, Intel Xeon).", "rev-vdW-DF2 single point on a slab in our DFT code, with a search for lower electronic states, 3 runs (126 atoms): 160 to 1,051 s each on 16 vCPUs (AMD EPYC, Intel Xeon).", "a search for a fragment's poses with the learned potential PET-MAD (147 atoms): 1,884 s on 16 vCPUs (AMD EPYC).", "a search for a step's saddles with the learned potential PET-MAD, 2 runs (147 to 153 atoms): 3,612 to 4,227 s each on 16 vCPUs (AMD EPYC, Intel Xeon).", "a search for a fragment's poses among spectators with the learned potential PET-MAD (153 atoms): 857 s on 16 vCPUs (Intel Xeon).", "rev-vdW-DF2 search for a saddle and its ends in our DFT code, with the learned potential PET-MAD choosing the steps (153 atoms): 6,786 s on 16 vCPUs (Intel Xeon).", "r²SCAN+rVV10 single point on a slab in our DFT code, with a search for lower electronic states (126 atoms): 626 s on 16 vCPUs (Intel Xeon).", "optB88-vdW single point on a slab in our DFT code, with a search for lower electronic states (126 atoms): 107 s on 16 vCPUs (AMD EPYC).", "RPBE single point on a slab in our DFT code, with a search for lower electronic states (126 atoms): 102 s on 16 vCPUs (Intel Xeon).", "rev-vdW-DF2 single point on a slab in our DFT code, with a search for lower electronic states (153 atoms): 349 s on 32 vCPUs (AMD EPYC).", "r²SCAN+rVV10 single point on a slab in our DFT code, with a search for lower electronic states (153 atoms): 744 s on 32 vCPUs (AMD EPYC).", "optB88-vdW single point on a slab in our DFT code, with a search for lower electronic states (153 atoms): 260 s on 32 vCPUs (AMD EPYC).", "RPBE single point on a slab in our DFT code, with a search for lower electronic states (153 atoms): 293 s on 32 vCPUs (Intel Xeon).", "rev-vdW-DF2 force constants of an adsorbate by finite differences in our DFT code, 5 runs (153 atoms): 2,355 to 5,282 s each on 16 vCPUs (AMD EPYC, Intel Xeon)."]}